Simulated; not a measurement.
{"series": "Guests put into the same voids of amorphous MoN, in which only the guest changes", "guest": "Bi", "host": "amorphous MoN", "what": "One extra Bi atom, put in turn into each cell's roomiest void and the roomiest that lies 4.5 Å or more from that, and the lowest way that was found out of the place in which it comes to rest. That can be the site of a host atom, which it has pushed away. These are single hops, often uphill or with neighbours moving too, and not a path across the film.", "method": "Plane-wave PAW DFT in our DFT code, in neutral cells at the host's own lattice, with a Gaussian smearing of 0.1 eV and no vibrational terms. r²SCAN relaxed the atoms to about 0.025 eV/Å, and ran climbing-image elastic bands to 0.06, at the one k-point (¼, ¼, ¼) and without the program's default test that a top has only one unstable direction. Its energies are single points with a search for lower electronic states, on a shifted 2×2×2 mesh, with a smooth cutoff centred on 510 eV, and are extrapolated to no smearing. PBEsol and RPBE have the same structures, scaled to the host's volume in that functional, with no relaxation or search of their own, so a very low barrier can come out negative. They start from r²SCAN's state, or for a foreign guest from V to Ni afresh, with a moment on it.", "search": "The learned potential PET-MAD-S 1.6 let the guest fall, up to six times, to any lower state that it found within 2 Å or behind a barrier under 0.3 eV. It then pulled it in up to 16 directions until it rested in a well 2 Å or more away, and relaxed up to six of those paths. r²SCAN ran up to four of the lowest. From r²SCAN's start, another learned potential then made bands to up to 32 points around the guest, and r²SCAN ran up to three of the lowest. Where r²SCAN met a lower start, both searches proposed again from there, for up to six rounds in all. r²SCAN's lowest band from the last start that moves the guest 1.8 Å or more is given, with any that ends in a well preferred. In 1 of the voids a like guest's result pointed to a much lower path or site, so its path, or its whole structure with this guest in its place, was tried too, with more rounds from any lower start. ", "definitions": "The solution energy is the cell's with the guest, less the host's and that of an atom of the guest's element. Where the host relaxed to a lower state once the guest was taken out, that state is the reference (host_settled_by_eV). The barrier is the path's top over its start, and the top over the element is the sum of those two. Any settling of the glass along the path counts in its top and end. Where the guest's resting place includes the chief moves of a still lower state, which the same cell reached once a guest was taken out in another run, that one is the reference (host_settled_in_another_run_by_eV). An element's reference is its crystal, relaxed in each functional: rhombohedral Bi. A rate is (kT/h) exp(−barrier/kT), with that prefactor assumed, for a guest that is already at the start. It ignores the hop back, and so is no rate of diffusion. Neighbours lie within 0.45 Å of the sum of the two covalent radii. Charges and volumes are Bader's, and are null where the program warned of unstable basins at or beside the guest, and for Be, whose charges proved erratic. Moments are Hirshfeld's, and in a host that is otherwise no magnet a small one on the cell alone may be an artefact. atoms_near lists those within 3.6 Å of the guest, by their x, y and z from it in Å. band is at the one k-point, and gives each image's distance of the guest from its start in Å, and its energy in eV. Of the other bands, an unfinished one was usually stopped as too high, so its top is no saddle, and one to no well ends under 0.05 eV below its top. band's_warnings are the program's own codes. estimated_change_at_a_relaxed_volume_eV comes from the pressures and the bulk modulus, and isn't included in any value.", "lab_check": "This missed its check. It rests on three loose measurements of Cu's activation energy, with a mark of 25% on average. The last probably includes the energy of solution, and our mean top over the element is 58% under it. We found no value that we could use for amorphous Ta–N, Ta–Si–N, Ti–Si–N, W–N or a carbide. In 32 scored cases in metallic glasses the same barrier was on average 53% off, and too low in all. So these single hops' barriers and rates shouldn't be taken for those of long-range diffusion. No solution energy was checked.", "known_errors": "Sites differ, so in nitrides and carbides a case's mean solution energy has a standard error of about 0.24 eV (34% of its typical size), and its mean barrier one of 0.23 eV (18%). In other hosts those are 0.16 eV (26%) and 0.18 eV (16%). A missed path leaves a barrier too high, and a missed site leaves a solution energy too high and usually its barrier too low. A settling of the glass that no run exposed counts as binding, and leaves a solution energy too low. The later rounds of the search lowered the first round's top by over 0.1 eV in 161 of 791 voids. In 5% of hops the motion across the top is chiefly the host's, so the barrier of the guest's own step may differ. In 15 cases, a search twice as hard from another seed moved 90 solution energies by a mean of 0.24 eV (31% of their mean size): 22 down and 14 up by over 0.1 eV, and at worst by 2.0. It moved 88 barriers by a mean of 0.29 eV (22% of their mean size): 22 down and 24 up by over 0.1 eV, and at worst by 2.5. It moved those 15 cases' mean barriers by a mean of 0.16 eV (12% of their mean size). Going from the one k-point to the mesh moved 1309 barriers of voids and vacancies by a mean of 0.05 eV (5% of their mean size), and a 3×3×3 mesh then moved 16 voids' barriers by a mean of 0.02 eV (1% of their mean size). VASP's r²SCAN, on the same structures, differed from 23 barriers by a mean of 0.005 eV (0.5% of their mean size). The test of a top's order left 13 voids' barriers unchanged, 12 of them in metallic glasses. Three more, in trial cells of nitrides, gave no comparison, as the repeat found a lower start. No larger cell was tried.", "the_host": {"cells": "3 periodic cells with no surface, chosen from four or five for a low energy and no strong Bragg peak, though so small a cell can be partly ordered or demixed. Learned potentials quenched them from the melt (NEP89, under 1 GPa, at about 400 K/ps; PET-MAD-S 1.6 at about 200 K/ps), with springs to keep hot anions from pairing. The learned PET-MAD-S 1.6 annealed each briefly and kept whichever of 430 or more local disturbances, swaps of unlike atoms among them, lowered it, and r²SCAN relaxed it to about zero stress. Such a glass can still settle further, and a deposited film can be more porous, less pure or crystalline.", "atoms_in_a_cell": {"Mo": 56, "N": 56}, "in_r²SCAN_without_spin": {"density_g_cm3": 7.95, "one_cell's_rough_bulk_modulus_GPa": 240, "states_at_the_Fermi_level_per_eV_and_atom": 0.39, "mean_Bader_charges_e": {"Mo": 1.4, "N": -1.4}}}, "over_the_voids": {"solution_energy_eV": {"count": 6, "mean": {"r²SCAN": 1.93, "PBEsol": 1.36, "RPBE": 2.2}, "r²SCAN's_range": [1.52, 2.74], "r²SCAN's_standard_error": 0.18, "methods'_agreement_beyond_0.05_eV": {"on_each_member's_sign": {"agree": 6, "disagree": 0}, "on_each_pair's_order": {"agree": 6, "disagree": 7, "too_close_to_tell": 2}}}, "barrier_eV": {"count": 6, "mean": {"r²SCAN": 2.21, "PBEsol": 2.1, "RPBE": 1.9}, "r²SCAN's_range": [1.92, 2.98], "r²SCAN's_standard_error": 0.16, "methods'_agreement_beyond_0.05_eV": {"on_each_member's_sign": {"agree": 6, "disagree": 0}, "on_each_pair's_order": {"agree": 11, "disagree": 3, "too_close_to_tell": 1}}}, "top_over_the_element_eV": {"count": 6, "mean": {"r²SCAN": 4.14, "PBEsol": 3.46, "RPBE": 4.11}, "r²SCAN's_range": [3.82, 4.67], "r²SCAN's_standard_error": 0.15, "methods'_agreement_beyond_0.05_eV": {"on_each_member's_sign": {"agree": 6, "disagree": 0}, "on_each_pair's_order": {"agree": 8, "disagree": 3, "too_close_to_tell": 4}}}}, "voids": [{"cell": 1, "solution_energy_eV": {"r²SCAN": 1.84, "PBEsol": 0.98, "RPBE": 2.18}, "barrier_eV": {"r²SCAN": 2.11, "PBEsol": 2.34, "RPBE": 1.96}, "top_over_the_element_eV": {"r²SCAN": 3.95, "PBEsol": 3.32, "RPBE": 4.14}, "end_over_start_eV": {"r²SCAN": 1.75, "PBEsol": 1.85, "RPBE": 1.63}, "log10_of_the_hop's_rate_per_s": {"100 °C": {"r²SCAN": -15.6, "PBEsol": -18.7, "RPBE": -13.6, "spread": 5.1}, "400 °C": {"r²SCAN": -2.7, "PBEsol": -4.4, "RPBE": -1.5, "spread": 2.9}}, "in_r²SCAN": {"start's_distance_from_the_void_Å": 1.6, "at_the_start": {"neighbours": {"Mo": {"count": 7, "shortest_Å": 2.69, "mean_Å": 3.08}, "N": {"count": 2, "shortest_Å": 2.33, "mean_Å": 2.4}}, "charge_e": 0.44, "volume_Å³": 22.7, "moment_μB": 0.0, "atoms_near": "N -0.79 -1.99 -0.94; N -0.28 2.41 -0.37; Mo 1.33 1.79 -1.52; Mo -0.66 -0.52 2.61; N -2.23 -1.13 1.48; Mo -1.88 2.01 1.03; N 2.30 -1.99 -0.05; Mo 1.86 1.40 2.06; N 2.93 0.52 -1.41; Mo 0.89 -3.04 -0.97; Mo 2.12 -1.81 1.92; Mo -1.34 -2.98 0.91; N -3.25 -0.28 -1.43"}, "host_atoms_displaced_over_1_Å_at_the_start": {"Mo": 3, "N": 4}, "rise_in_the_cell's_pressure_on_insertion_GPa": 0.29, "estimated_change_at_a_relaxed_volume_eV": {"solution_energy": 0.0, "barrier": -0.08}, "at_the_top": {"neighbours": {"Mo": {"count": 7, "shortest_Å": 2.75, "mean_Å": 2.91}}, "charge_e": -0.15, "volume_Å³": 25.0, "moment_μB": 0.0, "cell's_moment_μB": 0.3, "atoms_near": "Mo 1.86 -2.02 -0.14; N 0.54 1.83 -2.02; Mo -0.95 2.49 -0.92; Mo -0.29 -1.87 2.10; Mo -0.30 1.35 2.54; Mo -1.10 -2.63 -0.68; Mo -0.58 0.35 -2.89; N -0.60 -1.62 -2.42; N 0.90 -0.33 2.83; N -2.17 2.00 0.61; N 0.34 -3.07 0.62; Mo 1.79 2.63 -0.55; N 2.17 -1.31 -2.11; N 3.00 -0.81 1.16; N -2.90 -1.68 -0.73; Mo 2.48 0.84 2.41"}, "moving_most_across_the_top": "N, 3.0 Å from the guest", "at_the_end": {"neighbours": {"Mo": {"count": 8, "shortest_Å": 2.78, "mean_Å": 3.06}, "N": {"count": 1, "shortest_Å": 2.3, "mean_Å": 2.3}}, "charge_e": 0.5, "volume_Å³": 21.9, "moment_μB": 0.0}, "jump_Å": 2.85, "neighbours_left_behind": 5, "other_atoms_that_moved_over_1_Å": ["N 1.4", "N 1.1", "N 1.1", "Mo 1.1", "Mo 1.1", "Mo 1.0"], "band": [[0.0, 0.0], [0.1, 0.2], [0.1, 0.26], [0.2, 0.66], [0.4, 1.22], [0.7, 1.38], [1.6, 1.74], [2.2, 2.12], [2.4, 1.69], [2.5, 2.04], [2.9, 1.71]], "band's_warnings": ["neb_end_point"], "other_bands'_tops_eV": ["2.24 (unfinished)", "3.06 (unfinished)", "3.33 (unfinished)"], "moved_with_spin": false, "rise_in_the_cell's_pressure_from_start_to_top_GPa": 1.79}}, {"cell": 1, "took_the_site_of_a_host_atom": "N", "solution_energy_eV": {"r²SCAN": 1.56, "PBEsol": 1.16, "RPBE": 2.32}, "barrier_eV": {"r²SCAN": 2.98, "PBEsol": 2.56, "RPBE": 2.59}, "top_over_the_element_eV": {"r²SCAN": 4.54, "PBEsol": 3.72, "RPBE": 4.9}, "end_over_start_eV": {"r²SCAN": 2.51, "PBEsol": 1.88, "RPBE": 2.21}, "log10_of_the_hop's_rate_per_s": {"100 °C": {"r²SCAN": -27.4, "PBEsol": -21.6, "RPBE": -22.0, "spread": 5.8}, "400 °C": {"r²SCAN": -9.2, "PBEsol": -6.0, "RPBE": -6.2, "spread": 3.2}}, "in_r²SCAN": {"start's_distance_from_the_void_Å": 1.5, "at_the_start": {"neighbours": {"Mo": {"count": 7, "shortest_Å": 2.82, "mean_Å": 3.06}}, "charge_e": -0.01, "volume_Å³": 25.7, "moment_μB": 0.0, "atoms_near": "N -2.44 -0.14 -1.34; Mo 2.24 1.71 0.21; Mo 1.68 -0.18 -2.27; Mo 1.50 -1.32 2.09; Mo -2.73 0.94 0.42; N -0.44 -2.07 2.11; N 1.79 -2.44 0.28; N 0.02 -1.35 -2.76; Mo 0.50 -2.76 -1.38; N 0.66 2.98 -0.82; N 2.72 0.38 1.69; N -2.11 2.47 -0.81; Mo -2.06 -2.55 0.72; N -3.06 -0.88 1.16; Mo -0.79 3.30 0.58; Mo -1.59 -0.21 -3.17"}, "host_atoms_displaced_over_1_Å_at_the_start": {"Mo": 2, "N": 5}, "rise_in_the_cell's_pressure_on_insertion_GPa": 0.6, "estimated_change_at_a_relaxed_volume_eV": {"solution_energy": -0.01, "barrier": -0.11}, "at_the_top": {"neighbours": {"Mo": {"count": 8, "shortest_Å": 2.62, "mean_Å": 3.01}}, "charge_e": -0.08, "volume_Å³": 25.8, "moment_μB": 0.0, "cell's_moment_μB": 0.5, "atoms_near": "Mo -0.11 2.01 1.69; Mo -1.26 -0.78 -2.29; N -0.22 -2.49 -1.09; Mo 0.93 -2.47 0.79; N -0.87 1.21 -2.45; Mo 2.08 2.02 -0.30; Mo -0.59 2.72 -0.97; N 3.05 0.38 0.25; N -0.98 -2.43 1.72; N 0.09 0.53 3.10; Mo 1.25 0.96 -2.93; Mo 1.35 -2.06 -2.27; Mo -2.00 -2.80 0.07; N -2.86 -1.54 -1.19; N -1.70 2.91 0.80; N 0.74 3.41 0.42"}, "moving_most_across_the_top": "N, 6.8 Å from the guest", "at_the_end": {"neighbours": {"Mo": {"count": 8, "shortest_Å": 2.64, "mean_Å": 3.04}}, "charge_e": -0.01, "volume_Å³": 25.0, "moment_μB": 0.0, "cell's_moment_μB": 0.1}, "jump_Å": 3.18, "neighbours_left_behind": 4, "other_atoms_that_moved_over_1_Å": ["N 2.4", "Mo 1.6", "N 1.3", "N 1.2", "N 1.0"], "band": [[0.0, 0.0], [0.6, 1.21], [0.4, 1.38], [0.5, 1.86], [0.8, 2.05], [1.2, 2.22], [1.1, 2.21], [1.1, 2.25], [2.6, 2.96], [3.0, 3.05], [3.0, 2.7], [3.0, 2.74], [3.2, 2.47]], "moved_with_spin": false, "rise_in_the_cell's_pressure_from_start_to_top_GPa": 2.01}}, {"cell": 2, "doubts": ["Some of these results are doubtful; see the notes after them."], "solution_energy_eV": {"r²SCAN": 1.96, "PBEsol": 1.58, "RPBE": 2.1}, "barrier_eV": {"r²SCAN": 1.97, "PBEsol": 1.79, "RPBE": 1.76}, "top_over_the_element_eV": {"r²SCAN": 3.93, "PBEsol": 3.37, "RPBE": 3.86}, "end_over_start_eV": {"r²SCAN": 1.64, "PBEsol": 1.41, "RPBE": 1.37}, "log10_of_the_hop's_rate_per_s": {"100 °C": {"r²SCAN": -13.8, "PBEsol": -11.3, "RPBE": -10.8, "spread": 3.0}, "400 °C": {"r²SCAN": -1.6, "PBEsol": -0.3, "RPBE": 0.0, "spread": 1.6}}, "host_settled_by_eV": {"r²SCAN": 0.37}, "in_r²SCAN": {"start's_distance_from_the_void_Å": 1.4, "at_the_start": {"neighbours": {"Mo": {"count": 6, "shortest_Å": 2.69, "mean_Å": 2.92}, "N": {"count": 1, "shortest_Å": 2.44, "mean_Å": 2.44}}, "charge_e": 0.41, "volume_Å³": 21.8, "moment_μB": 0.0, "atoms_near": "N 0.30 -1.52 1.89; N -2.23 1.05 -1.03; Mo 2.03 -1.63 0.68; N 0.15 2.54 -0.94; N 0.75 -2.52 -0.68; Mo -2.31 0.99 1.08; Mo -0.49 1.15 -2.43; Mo 0.83 2.57 1.02; N -0.65 1.97 2.38; Mo 0.03 -1.90 -2.58; Mo -1.76 -1.60 2.21; N 3.06 -0.69 -0.91; N 2.64 -0.18 1.96; N -3.06 -0.91 0.90; N -1.65 -2.63 -1.72; Mo -1.85 3.00 -0.63"}, "host_atoms_displaced_over_1_Å_at_the_start": {"Mo": 1, "N": 3}, "rise_in_the_cell's_pressure_on_insertion_GPa": 3.04, "estimated_change_at_a_relaxed_volume_eV": {"solution_energy": -0.21, "barrier": -0.07}, "at_the_top": {"neighbours": {"Mo": {"count": 6, "shortest_Å": 2.67, "mean_Å": 2.84}, "N": {"count": 2, "shortest_Å": 2.53, "mean_Å": 2.56}}, "charge_e": 0.15, "volume_Å³": 22.5, "moment_μB": 0.0, "atoms_near": "N -1.48 1.84 -0.91; N 0.93 -2.29 -0.77; Mo -0.49 -2.48 0.86; Mo -1.12 2.18 1.19; Mo 2.76 0.21 0.04; Mo 0.26 2.02 -2.02; N 0.84 -1.73 2.19; N 0.31 1.35 2.58; Mo -1.95 0.16 -2.21; Mo 0.75 -1.25 -2.68; N 0.27 3.22 -0.02; N -1.57 -2.74 -0.71; N 1.57 0.64 -2.82; N -2.47 0.79 2.24"}, "moving_most_across_the_top": "N, 3.2 Å from the guest", "at_the_end": {"neighbours": {"Mo": {"count": 7, "shortest_Å": 2.65, "mean_Å": 3.0}, "N": {"count": 2, "shortest_Å": 2.6, "mean_Å": 2.62}}, "charge_e": 0.44, "volume_Å³": 20.9, "moment_μB": 0.0}, "jump_Å": 2.44, "neighbours_left_behind": 4, "other_atoms_that_moved_over_1_Å": ["N 2.0", "N 1.5", "N 1.2", "Mo 1.2"], "band": [[0.0, 0.0], [0.2, 0.68], [0.8, 1.31], [1.5, 1.69], [1.9, 1.86], [2.1, 1.96], [2.4, 1.56]], "other_bands'_tops_eV": ["3.22", "3.32", "3.41 (unfinished)"], "proposed_paths_that_gave_no_band": 1, "moved_with_spin": false, "rise_in_the_cell's_pressure_from_start_to_top_GPa": 0.57}, "notes_on_the_results": {"doubts": ["The host settled by 0.4 eV around this guest, so its cell is no longer quite the one that other guests met."]}}, {"cell": 2, "solution_energy_eV": {"r²SCAN": 2.74, "PBEsol": 2.02, "RPBE": 2.87}, "barrier_eV": {"r²SCAN": 1.92, "PBEsol": 1.79, "RPBE": 1.67}, "top_over_the_element_eV": {"r²SCAN": 4.67, "PBEsol": 3.81, "RPBE": 4.54}, "end_over_start_eV": {"r²SCAN": 1.22, "PBEsol": 1.09, "RPBE": 1.01}, "log10_of_the_hop's_rate_per_s": {"100 °C": {"r²SCAN": -13.1, "PBEsol": -11.3, "RPBE": -9.7, "spread": 3.4}, "400 °C": {"r²SCAN": -1.3, "PBEsol": -0.3, "RPBE": 0.7, "spread": 2.0}}, "host_settled_in_another_run_by_eV": {"r²SCAN": 0.24}, "in_r²SCAN": {"start's_distance_from_the_void_Å": 1.2, "at_the_start": {"neighbours": {"Mo": {"count": 6, "shortest_Å": 2.63, "mean_Å": 2.9}, "N": {"count": 1, "shortest_Å": 2.28, "mean_Å": 2.28}}, "charge_e": 0.3, "volume_Å³": 21.1, "moment_μB": 0.0, "atoms_near": "N 0.77 2.10 -0.45; Mo 1.39 -2.16 0.58; N -2.06 1.74 -0.24; Mo -2.30 0.49 1.44; Mo -2.12 0.16 -1.77; Mo 0.84 1.85 1.95; Mo 1.32 -1.65 -2.05; N 0.00 -3.00 -0.48; N 2.86 -1.03 -0.48; N -0.78 1.49 -2.57; N -2.15 -1.57 1.87; N 2.71 0.96 1.55; N 1.48 -1.38 2.67; N -0.91 1.33 2.95; N 1.44 0.12 -3.07; N -3.41 -0.36 -0.09; Mo 1.29 2.07 -2.46; Mo -0.86 3.24 -1.27"}, "host_atoms_displaced_over_1_Å_at_the_start": {"Mo": 2, "N": 2}, "rise_in_the_cell's_pressure_on_insertion_GPa": 3.08, "estimated_change_at_a_relaxed_volume_eV": {"solution_energy": -0.12, "barrier": -0.13}, "at_the_top": {"neighbours": {"Mo": {"count": 6, "shortest_Å": 2.62, "mean_Å": 2.9}, "N": {"count": 1, "shortest_Å": 2.5, "mean_Å": 2.5}}, "charge_e": 0.14, "volume_Å³": 22.3, "moment_μB": 0.0, "cell's_moment_μB": 0.0, "atoms_near": "N -0.05 2.44 -0.53; Mo 0.06 -2.56 0.56; Mo 0.00 -1.67 -2.05; Mo -0.15 2.17 1.53; Mo 2.07 0.26 -1.93; N 0.81 0.95 2.60; N 0.34 -1.55 2.50; N -2.70 1.29 -0.16; Mo 1.93 2.51 -0.08; N 0.43 0.22 -3.18; Mo -3.12 0.22 1.48; Mo 3.50 0.11 0.45; Mo -2.97 -0.02 -1.92; N -1.82 1.47 -2.68; Mo -1.82 2.95 -0.83"}, "moving_most_across_the_top": "the guest", "at_the_end": {"neighbours": {"Mo": {"count": 8, "shortest_Å": 2.66, "mean_Å": 2.96}, "N": {"count": 1, "shortest_Å": 2.59, "mean_Å": 2.59}}, "charge_e": -0.24, "volume_Å³": 24.4, "moment_μB": 0.0}, "jump_Å": 2.19, "neighbours_left_behind": 3, "other_atoms_that_moved_over_1_Å": ["N 2.5", "N 1.9", "N 1.5"], "band": [[0.0, 0.0], [0.1, 0.99], [0.2, 0.89], [0.3, 0.86], [0.4, 0.73], [0.4, 1.9], [1.0, 1.96], [1.9, 1.38], [1.8, 1.54], [1.9, 1.29], [2.2, 1.09]], "other_bands'_tops_eV": ["4.85 (unfinished)"], "moved_with_spin": false, "rise_in_the_cell's_pressure_from_start_to_top_GPa": 1.19}}, {"cell": 3, "solution_energy_eV": {"r²SCAN": 1.52, "PBEsol": 1.24, "RPBE": 1.89}, "barrier_eV": {"r²SCAN": 2.3, "PBEsol": 2.11, "RPBE": 1.97}, "top_over_the_element_eV": {"r²SCAN": 3.82, "PBEsol": 3.35, "RPBE": 3.86}, "end_over_start_eV": {"r²SCAN": 2.03, "PBEsol": 1.7, "RPBE": 1.71}, "log10_of_the_hop's_rate_per_s": {"100 °C": {"r²SCAN": -18.2, "PBEsol": -15.6, "RPBE": -13.8, "spread": 4.4}, "400 °C": {"r²SCAN": -4.1, "PBEsol": -2.6, "RPBE": -1.6, "spread": 2.5}}, "host_settled_in_another_run_by_eV": {"r²SCAN": 0.25}, "in_r²SCAN": {"start's_distance_from_the_void_Å": 1.9, "at_the_start": {"neighbours": {"Mo": {"count": 8, "shortest_Å": 2.79, "mean_Å": 3.03}, "N": {"count": 1, "shortest_Å": 2.56, "mean_Å": 2.56}}, "charge_e": 0.09, "volume_Å³": 23.5, "moment_μB": 0.0, "atoms_near": "N -1.06 0.32 -2.31; Mo -0.78 0.61 2.60; Mo 1.57 -1.64 -1.67; N 1.97 -0.54 2.07; Mo -2.90 0.32 0.32; Mo 0.88 0.91 -2.70; N 1.57 -2.56 0.31; Mo 0.61 -2.04 2.23; Mo 1.91 1.49 2.00; Mo 3.04 -0.88 0.27; N -2.14 1.81 1.53; N 1.27 2.89 0.60; N -2.82 -1.54 -0.36; N -0.40 -2.58 -1.95; N -2.16 -0.89 2.28; Mo 2.45 2.04 -0.84; N 2.67 0.17 -1.93; N 0.50 2.82 -1.98"}, "host_atoms_displaced_over_1_Å_at_the_start": {"Mo": 3, "N": 4}, "rise_in_the_cell's_pressure_on_insertion_GPa": 2.47, "estimated_change_at_a_relaxed_volume_eV": {"solution_energy": -0.17, "barrier": -0.12}, "at_the_top": {"neighbours": {"Mo": {"count": 8, "shortest_Å": 2.85, "mean_Å": 3.09}, "N": {"count": 1, "shortest_Å": 2.12, "mean_Å": 2.12}}, "charge_e": 0.51, "volume_Å³": 22.6, "moment_μB": 0.0, "atoms_near": "N -0.33 -0.47 -2.04; N -1.75 1.10 1.92; Mo -2.54 -0.67 1.11; Mo -0.22 -0.03 2.87; N 1.04 2.04 -1.78; Mo -0.15 2.41 1.70; N 1.73 2.27 0.90; Mo 2.61 -1.34 0.70; N 1.58 -1.06 2.36; Mo 2.78 1.21 -0.60; Mo 1.64 -2.29 -1.49; Mo 1.11 0.27 -3.08; N -2.54 -2.15 -0.06; N 2.70 -0.31 -1.92; Mo 2.36 0.90 2.30; N -1.52 -1.60 2.62; N -3.31 0.84 -0.47"}, "moving_most_across_the_top": "N, 2.1 Å from the guest", "at_the_end": {"neighbours": {"Mo": {"count": 5, "shortest_Å": 2.83, "mean_Å": 3.05}, "N": {"count": 3, "shortest_Å": 2.17, "mean_Å": 2.41}}, "charge_e": 0.81, "volume_Å³": 21.9, "moment_μB": 0.0}, "jump_Å": 2.13, "neighbours_left_behind": 6, "other_atoms_that_moved_over_1_Å": ["Mo 1.2", "N 1.1", "N 1.1"], "band": [[0.0, 0.0], [0.4, 0.63], [0.7, 1.35], [0.8, 2.28], [1.3, 2.19], [2.0, 1.9], [2.1, 2.03]], "band's_warnings": ["neb_end_point"], "other_bands'_tops_eV": ["2.32", "2.82 (unfinished)"], "moved_with_spin": false, "rise_in_the_cell's_pressure_from_start_to_top_GPa": 0.95}}, {"cell": 3, "solution_energy_eV": {"r²SCAN": 1.94, "PBEsol": 1.2, "RPBE": 1.87}, "barrier_eV": {"r²SCAN": 1.97, "PBEsol": 2.01, "RPBE": 1.47}, "top_over_the_element_eV": {"r²SCAN": 3.9, "PBEsol": 3.21, "RPBE": 3.34}, "end_over_start_eV": {"r²SCAN": 1.68, "PBEsol": 1.54, "RPBE": 1.22}, "log10_of_the_hop's_rate_per_s": {"100 °C": {"r²SCAN": -13.7, "PBEsol": -14.2, "RPBE": -7.0, "spread": 7.2}, "400 °C": {"r²SCAN": -1.6, "PBEsol": -1.9, "RPBE": 2.1, "spread": 4.0}}, "host_settled_in_another_run_by_eV": {"r²SCAN": 0.25}, "in_r²SCAN": {"start's_distance_from_the_void_Å": 0.6, "at_the_start": {"neighbours": {"Mo": {"count": 7, "shortest_Å": 2.94, "mean_Å": 3.19}, "N": {"count": 1, "shortest_Å": 2.13, "mean_Å": 2.13}}, "charge_e": 0.6, "volume_Å³": 22.9, "moment_μB": 0.0, "atoms_near": "N 0.76 -1.92 -0.51; N -1.88 1.52 -1.13; N -0.86 1.89 1.86; Mo 1.10 2.16 1.67; Mo -2.76 -0.42 -0.95; N -2.77 -0.31 1.02; N 0.91 -1.51 2.41; Mo 0.93 2.15 -2.07; N 1.03 0.37 -2.93; Mo -1.05 0.46 -2.91; N 0.90 3.07 -0.14; Mo -1.12 3.15 -0.05; Mo 2.78 -1.88 -0.64; Mo -0.89 -1.90 2.73; N -2.12 -2.47 -1.18; Mo 2.80 -0.86 1.96; Mo 0.78 -3.39 0.91"}, "host_atoms_displaced_over_1_Å_at_the_start": {"Mo": 3, "N": 5}, "rise_in_the_cell's_pressure_on_insertion_GPa": 3.62, "estimated_change_at_a_relaxed_volume_eV": {"solution_energy": -0.32, "barrier": -0.63}, "at_the_top": {"neighbours": {"Mo": {"count": 7, "shortest_Å": 2.68, "mean_Å": 3.15}, "N": {"count": 4, "shortest_Å": 2.49, "mean_Å": 2.52}}, "charge_e": 0.82, "volume_Å³": 22.1, "moment_μB": 0.0, "atoms_near": "N 0.03 1.37 -2.08; N 0.48 0.81 2.32; N -1.62 -1.50 1.22; N 2.03 1.57 -0.09; Mo -2.01 -1.56 -0.84; N 1.73 -2.34 -0.12; Mo -0.21 -0.43 -3.01; Mo 2.05 0.99 -2.04; Mo -1.36 0.46 2.80; Mo 2.26 1.47 1.93; Mo 1.01 3.27 -0.04; Mo -1.48 2.59 -1.68; Mo 0.69 -3.10 -1.43; N -2.38 1.98 1.76"}, "moving_most_across_the_top": "the guest", "at_the_end": {"neighbours": {"Mo": {"count": 7, "shortest_Å": 2.71, "mean_Å": 3.01}, "N": {"count": 3, "shortest_Å": 2.55, "mean_Å": 2.57}}, "charge_e": 0.56, "volume_Å³": 21.1, "moment_μB": 0.0}, "jump_Å": 2.45, "neighbours_left_behind": 5, "other_atoms_that_moved_over_1_Å": ["N 1.8", "Mo 1.5"], "band": [[0.0, 0.0], [0.2, 1.33], [0.2, 1.71], [0.4, 1.86], [0.3, 1.69], [1.3, 2.02], [2.5, 1.52]], "other_bands'_tops_eV": ["2.73 (unfinished)", "3.38 (unfinished)"], "proposed_paths_that_gave_no_band": 2, "moved_with_spin": false, "rise_in_the_cell's_pressure_from_start_to_top_GPa": 3.11}}], "run_times": ["a search for paths on the learned potential PET-MAD-S 1.6 (113 atoms): 5,671 s on 16 vCPUs (Intel Xeon).", "r²SCAN relaxations and elastic bands in our DFT code, for a guest in a void, 17 runs (113 atoms): 19 to 188 s each on one H100.", "searches for saddles and their ends with a learned potential, and not DFT, 9 runs (113 atoms): 8 to 89 s each on one shared H100.", "a search for paths on the learned potential PET-MAD-S 1.6, 4 runs (113 atoms): 1,558 to 3,423 s each on 4 vCPUs (AMD EPYC, Intel Xeon).", "searches for lower electronic states, and single points in r²SCAN, PBEsol and RPBE, in our DFT code, 8 runs (112 to 113 atoms): 31 to 163 s each on one H100.", "r²SCAN relaxation of an element's crystal in our DFT code (2 atoms): 18 s on 8 vCPUs (AMD EPYC).", "PBEsol relaxation of an element's crystal in our DFT code (2 atoms): 12 s on 8 vCPUs (AMD EPYC).", "RPBE relaxation of an element's crystal in our DFT code (2 atoms): 13 s on 8 vCPUs (AMD EPYC).", "searches for lower electronic states, and single points in r²SCAN, PBEsol and RPBE, in our DFT code, 2 runs (112 atoms): 28 to 36 s each on one H200."]}